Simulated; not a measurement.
{"formula": "PbInAlCl6", "space_group": "P312", "property": "relaxed structure and formation energy", "method": {"name": "r²SCAN+rVV10", "program": "dft"}, "notes": ["A learned potential took the relaxation's first steps, and DFT finished it. No distortion of lower symmetry was looked for, except any that an order of spins or orbitals brings, so the crystal may be unstable against one.", "The values with spin–orbit coupling rest on a further run, with no atom moved. All the others leave it out. In our tests on four compounds of Pb, formation energies lay 0.12 eV per atom below measured enthalpies on average without the coupling, and 0.03 below with it.", "The hull is built from a list of measured and predicted phases of these elements, in the same method. Most of those were relaxed by a learned potential and then loosely by DFT, which in a few left the potential's cell as it was.", "Without spin–orbit coupling, which lowers free atoms of Tl, Pb, Bi and Po, the cohesive energy is too high.", "The formation energy is relative to fcc Pb, fcc In, fcc Al and Cl₂ molecules.", "Our list of phases has no other structure of this formula, so none was compared.", "Without spin–orbit coupling, the gap in r²SCAN+rVV10 of a halide of Tl or Pb is typically about 10% too narrow.", "With spin–orbit coupling a gap in r²SCAN+rVV10 is usually too narrow, so it needn't be nearer the real one than the gap without."], "structure": {"cell": {"a": 6.95, "c": 6.317}, "sites": [["Pb", "1a", 0, 0, 0], ["In", "1d", "1/3", "2/3", 0.5], ["Al", "1e", "2/3", "1/3", 0], ["Cl", "6l", 0.3914, 0.0645, 0.7816]], "relaxed_in": "r²SCAN+rVV10", "before_relaxation": {"source": "a calculated one from the Alexandria database", "space_group": "P312", "cell": {"a": 7.015, "c": 6.67}, "sites": [["Pb", "1a", 0, 0, 0], ["In", "1d", "1/3", "2/3", 0.5], ["Al", "1e", "2/3", "1/3", 0], ["Cl", "6l", 0.3919, 0.0636, 0.792]]}}, "values": {"formation_energy_eV_per_atom": -1.466, "energy_above_hull_meV_per_atom": 95, "cohesive_energy_eV_per_atom": 3.4, "band_gap_eV": 3.43, "gap_is_direct": false, "least_direct_gap_eV": 3.62, "density_g_per_cm3": 3.53, "volume_Å3_per_atom": 29.36, "magnetic_order": "none", "formation_energy_with_spin_orbit_eV_per_atom": -1.429, "band_gap_with_spin_orbit_eV": 2.88, "least_direct_gap_with_spin_orbit_eV": 3.01, "dimensions_of_bonding": 3, "is_polar": false, "nearest_neighbours_Å": {"Al–Cl": 2.34, "Pb–Cl": 2.88, "In–Cl": 3.14}, "neighbours": {"Pb": "6 Cl at 2.88 Å", "In": "6 Cl at 3.14 Å [InCl₆ octahedron, angles 81 to 99°]", "Al": "6 Cl at 2.34 Å [AlCl₆ octahedron]", "Cl": "1 Al at 2.34 Å, 1 Pb at 2.88 Å and 1 In at 3.14 Å"}, "lowest_mixture_of_other_formulas": [{"formula": "InAlCl4", "space_group": "P2_1/c", "share_of_atoms": 0.667, "formation_energy_eV_per_atom": -1.61, "structure_is_by_analogy": true}, {"formula": "PbCl2", "space_group": "Pnma", "share_of_atoms": 0.333, "formation_energy_eV_per_atom": -1.464, "structure_is_from": "the Materials Project"}], "energy_above_that_mixture_meV_per_atom": 95}, "notes_on_the_results": {"notes": ["Through its 6 Cl, Pb shares edges with 3 Al, and corners with 6 In. Through its 6 Cl, In shares corners with 6 Pb and 6 Al. Through its 6 Cl, Al shares edges with 3 Pb, and corners with 6 In.", "No moments survive from a start with parallel spins.", "The band gap is indirect, from a point near k = (0.33, 0.33, 0.17) to Γ. The least direct gap lies at a point near k = (0.33, 0.33, 0.14). Here k is in the reciprocal axes of the conventional cell."], "on_the_method": {"known_error": "On compounds with a large volume per atom in our tests, it missed measured formation enthalpies by 0.06 eV per atom and volumes by 1.7% on average. Its competing phases and elements may have used any of our builds. Put on one zero, their energies agreed within 0.13 meV per atom in nine of ten, but about one magnetic run in fifty ended in another state."}}, "run_times": {"relaxation_and_ground_state": ["The learned potential PET-MAD, first guess at the structure, which DFT may not use (9 atoms): 17 s on 4 vCPUs (AMD EPYC).", "r²SCAN+rVV10 single point, 2 runs (9 atoms): 11 s (36 k-points) and 13 s (4×4×4 k-mesh, spin-polarised) on 4 vCPUs (Intel Xeon).", "r²SCAN+rVV10 relaxation (9 atoms, 4×4×4 k-mesh, 6 steps): 30 s on 4 vCPUs (Intel Xeon).", "r²SCAN+rVV10 relaxation (9 atoms, 150 k-points, 2 steps): 12 s on 16 vCPUs (Intel Xeon).", "r²SCAN+rVV10 single point with band energies, 2 runs (9 atoms, 4×4×4 k-mesh): 26 s (bands at 11 k-points) and 30 s (bands at 49 k-points) on 4 vCPUs (Intel Xeon).", "r²SCAN+rVV10+SOC single point with band energies, 2 runs (9 atoms, 36 k-points): 9 s (with a search for the band edges over many further k-points) and 12 s (bands at 11 k-points) on 16 vCPUs (Intel Xeon).", "Together these used 17 vCPU-minutes."]}}